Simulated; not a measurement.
{"formula": "LuAlCO", "space_group": "P6_3mc", "property": "band gap", "method": {"name": "HSE06, without phonons or spin–orbit coupling, but for the values that name the coupling", "program": "dft", "known_error": "In our tests on 150 semiconductors to which it gave 1 to 4 eV, HSE06 missed the measured gap by 0.3 eV on average, and was up to about 1 eV too narrow in ionic ones."}, "structure": {"cell": {"a": 3.362, "c": 10.378}, "sites": [["Lu", "2b", "1/3", "2/3", 0], ["Al", "2a", 0, 0, 0.218], ["C", "2b", "1/3", "2/3", 0.6444], ["O", "2a", 0, 0, 0.3914]], "relaxed_in": "r²SCAN", "starting_structure": "a calculated one, made by putting other elements into a structure from the Materials Project or the Crystallography Open Database and relaxing it with the learned potential PET-OMat"}, "values": {"band_gap_eV": 2.3, "gap_type": "indirect", "valence_top_at": "Γ", "conduction_bottom_at": "M", "least_direct_gap_eV": 3.37, "least_direct_gap_at": "M", "band_gap_with_spin_orbit_eV": 2.28}, "ground_state": {"method": "r²SCAN", "program": "dft", "energy_above_hull_meV_per_atom": 0, "band_gap_eV": 1.71, "magnetic_order": "none"}, "notes_on_the_results": {"notes": ["The gap with spin–orbit coupling is HSE06's, less the 0.02 eV that the coupling takes from the gap in r²SCAN on this structure."]}, "run_times": {"this_property": ["HSE06 single point with band energies (8 atoms, 147 k-points, bands at 3 k-points): 15 s on 16 vCPUs (AMD EPYC).", "r²SCAN+SOC single point with band energies (8 atoms, 147 k-points, with a search for the band edges over many further k-points): 9 s on 16 vCPUs (AMD EPYC).", "Together these used 6.4 vCPU-minutes.", "Of these, the runs added for a study of the band edges with spin–orbit coupling (methods run: r²SCAN+SOC) used 2.4 vCPU-minutes.", "A calculation may also rest on runs that weren't added for it."]}}